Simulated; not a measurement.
{"material": "amorphous Fe₇₁Zr₁₄Co₉Si₆", "nominal_atomic_percent": {"Co": 9.0, "Fe": 71.0, "Si": 6.0, "Zr": 14.0}, "how_its_cells_were_made": "The learned potential PET-OMat-S 1.0 cooled 4 melts of about 100 atoms (starting temperature 1700 to 1900 K) at 19 to 60 K/ps, with its pressure corrected to DFT's, to 45% of their starting temperature, and then to 300 K in a few ps. VASP, in r²SCAN at one k-point, with collinear spin from a ferromagnetic start, then relaxed each glass's atoms and volume at 0 K. So fast a quench leaves more disorder than a real glass has, and the composition may really crystallise or unmix.", "cell": "Number 4 of 4. One cell's values scatter about the glass's.", "atoms_in_the_cell": {"Co": 10, "Fe": 72, "Si": 6, "Zr": 14}, "structure": {"method": "A learned potential's quench, relaxed in r²SCAN by VASP.", "cubic_cell_side_angstrom": 11.07, "positions_angstrom": {"Co": [[7.77, 6.58, 9.59], [8.93, 1.12, 0.96], [0.61, 5.76, 10.08], [3.95, 0.52, 1.32], [9.0, 3.86, 2.09], [2.94, 5.75, 9.01], [8.89, 9.77, 0.71], [5.21, 4.16, 0.72], [3.02, 4.17, 7.21], [5.24, 2.42, 4.33]], "Fe": [[6.42, 7.98, 8.33], [1.7, 1.54, 1.72], [8.85, 8.14, 7.18], [1.79, 8.97, 2.06], [9.93, 0.23, 9.99], [8.88, 3.17, 4.35], [4.34, 3.39, 9.27], [7.09, 10.24, 7.99], [10.11, 6.81, 8.69], [6.84, 2.65, 8.21], [11.02, 1.69, 8.23], [2.68, 7.69, 10.77], [5.22, 0.28, 3.41], [10.22, 1.21, 5.33], [0.73, 3.09, 6.53], [1.18, 0.59, 9.94], [4.8, 9.79, 7.25], [0.24, 7.52, 6.45], [0.98, 5.44, 7.53], [2.67, 10.13, 8.58], [9.36, 10.69, 3.23], [4.99, 7.6, 6.27], [8.76, 2.56, 9.57], [3.44, 1.02, 9.98], [3.18, 2.81, 0.27], [10.5, 4.08, 8.61], [3.69, 7.48, 4.14], [5.69, 1.8, 10.5], [6.73, 10.93, 1.34], [9.62, 6.2, 2.45], [0.78, 0.09, 3.4], [2.78, 9.89, 4.01], [9.11, 2.82, 6.9], [8.75, 9.07, 9.4], [6.79, 4.33, 10.04], [4.96, 2.83, 6.74], [2.54, 5.05, 0.13], [2.49, 8.98, 6.25], [8.3, 4.84, 8.12], [3.01, 6.54, 1.99], [10.42, 8.7, 2.21], [8.85, 0.66, 7.83], [3.91, 7.82, 8.44], [7.14, 9.9, 3.66], [1.86, 4.82, 5.0], [3.04, 2.75, 5.38], [4.01, 0.5, 5.82], [1.56, 0.59, 5.74], [7.46, 5.54, 1.11], [0.19, 9.56, 4.94], [5.14, 0.88, 8.21], [6.55, 3.83, 2.92], [1.52, 7.72, 8.41], [7.03, 8.47, 11.05], [11.06, 10.98, 1.13], [6.21, 7.54, 4.16], [7.69, 5.57, 3.89], [0.64, 6.81, 1.13], [7.59, 7.87, 2.17], [9.3, 7.33, 0.26], [1.78, 3.44, 9.16], [1.03, 2.55, 4.13], [2.87, 6.53, 6.53], [7.49, 2.86, 0.68], [7.53, 0.3, 10.08], [2.69, 1.64, 7.72], [9.31, 4.94, 10.72], [6.93, 8.98, 5.99], [5.48, 6.06, 2.42], [10.32, 1.93, 2.67], [7.32, 6.46, 6.25], [7.66, 1.5, 3.06]], "Si": [[3.02, 1.13, 3.66], [2.55, 10.18, 0.19], [4.98, 9.52, 4.81], [7.19, 3.96, 5.95], [8.93, 10.28, 5.74], [5.54, 2.05, 1.82]], "Zr": [[6.88, 0.99, 5.77], [0.27, 8.89, 10.5], [5.51, 5.38, 7.88], [4.76, 8.89, 2.0], [11.06, 10.05, 7.61], [5.08, 9.9, 10.09], [9.96, 5.17, 5.76], [5.09, 6.54, 10.74], [3.45, 3.77, 2.72], [11.03, 2.67, 11.04], [4.89, 5.14, 4.98], [1.06, 7.19, 3.97], [9.03, 7.89, 4.49], [0.56, 4.47, 2.37]]}}, "density": {"method": "The volume that VASP's r²SCAN gave after the learned potential's quench.", "known_error": "Against 31 measured amorphous metals it was 3% high on average, and its root-mean-square error in a change was 9%.", "g_per_cm3": 7.41}}